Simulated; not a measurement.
{"title": "Selective deposition: binding and first reactions of HfCl₄ [hafnium tetrachloride] on amorphous HfO₂ with 6.7 OH per nm²", "notation": "A star marks what is bound to the surface.", "series": [{"series": "Selective deposition: HfCl₄ [hafnium tetrachloride] on each surface", "what_changes": "the surface"}, {"series": "Selective deposition: each precursor on amorphous HfO₂ with 6.7 OH per nm²", "what_changes": "the precursor"}], "method": {"slab": "The slab was cut from a glass that the learned potential PET-MAD-S 1.6 quenched from the melt, and that r²SCAN+rVV10 relaxed to zero stress. Its lower part is held, and carries three split water molecules. That potential placed the water, and annealed the slab, and r²SCAN+rVV10 then chose among several forms. For this record DFT relaxed all but the 49 held atoms of the slab's 105 (Hf₂₈H₁₄O₆₃), in a periodic cell of 11.05 by 10.82 Å at 92° (1.19 nm²) that is 32.5 Å high.", "dft": "Plane-wave PAW DFT, with a cutoff of 540 eV (around which the plane waves fade out), the Γ point alone, Gaussian smearing of 0.01 eV and a dipole correction. Each gas is one molecule in a box, at the same cutoff. Structures were converged on r²SCAN+rVV10's own forces, to 0.03 eV/Å unless a doubt says otherwise, by our optimiser, in which a learned potential only chooses the next point. Each energy is then a single point with a search for lower electronic states, magnetic ones included. The values in HSE06-D3(BJ), optB88-vdW, rev-vdW-DF2 and ωB97M-V are such single points on r²SCAN+rVV10's structures, and not those methods' own minima or saddles.", "search_for_poses": "Poses of the whole molecule were proposed by the learned potential PET-MAD-S 1.6.0 and another learned potential, from 208 starts and by brief heating. DFT relaxed 6 of the lowest. The bound state is the lowest that stayed whole, of those and of the reactions' own starts, and a lower one may exist.", "search_for_reactions": "The sorts of reaction were chosen by rule, from the molecule's groups and the face's sites. Each was searched with the potential PET-MAD (PET-MAD-S 1.6, learned from r²SCAN without spin), with D3(BJ) added, from many docked starts at a few sites of each kind and from the lowest poses, by climbing from half-made bonds and by driving them. A second search with a learned potential proposed further paths. DFT followed the likeliest paths of the likeliest sorts, going by their tops and by how firmly their products are held. A product is its own path's, and a lower one may lie at another site. A saddle has a negative curvature in DFT, and was followed down on both sides. No barrier was searched for between the gas, the bound state and a path's own start, unless its outcome or doubts say so. A lower path, or another reaction altogether, may exist.", "warnings": "The optimiser's points go through the program's interface for dynamics, which can warn of a trajectory's energy whenever the search jumps to an unrelated structure. A real change of electronic state at a given structure shows against its single point, and is then listed as a doubt.", "states": "All of these are r²SCAN+rVV10's, unless a key names another method. An atom's number is its place in the cell, and a bonded neighbour is any atom within about 1.3 times the sum of the covalent radii, which at a saddle can be a mere contact. Energies count from the surface before the step, with any arriving gas far away. An imaginary wavenumber is from DFT's curvature along a direction that the optimiser's model gave, so its size is a lower limit. A slab's gap and edges are those of the whole thin slab at its k-points, surface states and underside included, so they aren't the material's own. Where a molecule has no bound empty level, its LUMO is a state of its box. The dipole is the whole cell's, and is positive where its positive end is on top. Lists of vibrations hold the other atoms still, and so can give a smaller imaginary one. Positions are those of the molecule and the atoms that hold it, with the vacuum along +z."}, "known_errors": ["This method's transition states missed our check against measurements: r²SCAN+rVV10 put 18 of 19, mostly of small molecules on silicon and metals, lower against the gas than experiments do, and was off by 0.38 eV on average (76% of their mean size, or 3.7 decades in a rate at 250 °C), and rev-vdW-DF2 by 0.30 eV (59%). A second check judged r²SCAN+rVV10's mean errors by pass marks that we fixed beforehand. Its measurements are mostly of small molecules, and its desorptions mostly of weakly bound ones, near 200 K. The 55 free-energy barriers to desorption from metals were 22% off, mostly too high, which passes, but is no better than guessing one value for all (rev-vdW-DF2 was 30% off, mostly too low, and misses). Without Au and Ag r²SCAN+rVV10's error is 32%, which would miss. The 31 on bare oxides and graphite were 18% off, which passes (rev-vdW-DF2 was 29% off, and misses). The 20 prefactors of desorption were 1.5 decades off, mostly too high, which only just passes, but is no better than guessing one value for all. The 16 free-energy barriers to a first reaction on metals were 26% off, mostly too low, which misses (rev-vdW-DF2 was 26% off, mostly too low, and misses). The 14 free-energy barriers to a layer's decomposition on metals were 51% off, mostly too high, which misses, and is no better than guessing one value for all (rev-vdW-DF2 was 50% off, and misses). The worst was four times too high, in a perfect layer that left its fragments no free site, and 3 more layers gave no value. The 10 chances that a precursor reacts at a collision were 4.2 decades off, too high in 8, which misses, and is no better than guessing one value for all (rev-vdW-DF2 was 4.0 decades off, too high in 8, and misses). About half of those references are our estimates from the dose that saturates a face, whereas the calculation is for its best site. The 12 chances that H₂ or CH₄ reacts at a collision with a metal were 1.6 decades off, too high in 12, which passes (rev-vdW-DF2 was 1.0 decades off, too high in 10, and passes). The 43 full layers' densities were 27% off, which misses. On metals the outcome was right for 42 of 43 molecules that react on heating, and 18 of 27 that leave whole, which misses. Another 5 of its slowest cases hadn't ended. No rate was checked for a precursor of Mo, Ru or Hf, on a native oxide, or for any precursor on a layer.", "In r²SCAN+rVV10, 39 bound states moved by 0.02 eV on average (1% of the binding), and by 0.2 eV at most. The tops of 34 fastest reactions moved by 0.11 eV (11% of the barrier): four were lower by 0.1 to 0.5 eV, and three were higher, the worst by 0.8 and 1.2 eV. Once a slower reaction's top fell by 0.5 eV, which made it the fastest. Both searches share their potentials and their rules for sites, so they can miss the same path.", "Outside the rates, energies are electronic ones, extrapolated to no smearing, with no zero-point, thermal or entropy terms and no spin–orbit coupling. They hold for this slab and coverage, and the slab's size wasn't varied for this case.", "The face is one ideal slab, without steps, defects or impurities other than any that its description names, and it carries one such molecule in each cell.", "These are calculated steps on ideal slabs, and no forecast of whether or where a film grows, even where the methods agree. A rule that we built on such steps called 22 of 50 published cases of selective deposition rightly (44%), where always saying “no selectivity” gets 25."], "doubts": ["This is one patch of 1.2 nm² of one glass, whose sites differ from each other and from other patches'."], "binding": {"value": {"quantity": "adsorption energy, which is negative where it binds. With its sign turned it's the barrier to desorption, if none lies in the way of adsorption", "eV": {"r²SCAN+rVV10": -2.85, "HSE06-D3(BJ)": -3.03, "optB88-vdW": -2.59, "rev-vdW-DF2": -2.36, "ωB97M-V": -3.01}, "agreement": "The slab's 5 methods with dispersion agree on the sign, and span 0.67 eV, or 24% of r²SCAN+rVV10's value."}, "relaxed_poses_above_the_lowest_in_r²SCAN+rVV10_eV": "0.00, 0.07, 0.07, 0.19, 0.29, 0.29. These are the relaxations' own energies, before any search for a lower magnetic state.", "held_by": "2 bonds between its Hf and the face's O, 1 bond between its Cl and the face's Hf and 2 hydrogen bonds between its Cl and the face's H", "shortest_distances_Å": {"its Hf to the face's O": 2.13, "its Cl to the face's Hf": 2.75, "its Cl to the face's H": 2.24}, "its_most_stretched_bond": "Hf–Cl, by 9%", "states": {"the surface alone": {"bonded_neighbours_Å": {"O100": "H101 0.97, Hf71 2.00", "O103": "H104 0.96, Hf55 2.03"}, "bader_charges_e": {"O100": -1.28, "O103": -1.26}, "gap_eV": {"r²SCAN+rVV10": 4.29, "HSE06-D3(BJ)": 5.31}, "band_edges_from_the_vacuum_eV": {"r²SCAN+rVV10": {"highest_filled": -5.69, "lowest_empty": -1.4}, "HSE06-D3(BJ)": {"highest_filled": -6.39, "lowest_empty": -1.07}}, "dipole_e_Å": 0.45}, "the free molecule": {"bonded_neighbours_Å": {"Hf106": "Cl110 2.30, Cl107 2.30, Cl109 2.30, Cl108 2.30"}, "bader_charges_e": {"Hf106": 2.39}, "homo_lumo_gap_eV": {"r²SCAN+rVV10": 5.88, "HSE06-D3(BJ)": 6.82}}, "the bound molecule": {"bonded_neighbours_Å": {"O100": "H101 0.97, Hf106 2.13, Hf71 2.15", "O103": "H104 0.96, Hf106 2.15, Hf55 2.15", "Hf106": "O100 2.13, O103 2.15, Cl109 2.37, Cl110 2.42, Cl108 2.43, Cl107 2.51"}, "bader_charges_e": {"O100": -1.3, "O103": -1.29, "Hf106": 2.59, "sum over the atoms from the gas": -0.12}, "gap_eV": {"r²SCAN+rVV10": 4.29, "HSE06-D3(BJ)": 5.37}, "dipole_e_Å": -0.47}}, "vibrations": {"method": "r²SCAN+rVV10, harmonic, with imaginary wavenumbers written as negative", "moving_atoms": "H2Cl4HfO2", "zero_point_energy_less_the_reactants_eV": 0.04, "wavenumbers_per_cm": [3783, 3758, 862, 856, 506, 471, 413, 363, 350, 341, 329, 306, 295, 274, 253, 236, 185, 142, 134, 123, 104, 95, 79, 70, 60, 47, 38]}, "positions_Å": "Hf55 4.16 4.70 16.73; Hf71 7.44 6.64 15.41; O100 6.15 7.68 16.79; H101 5.72 8.50 16.52; O103 5.01 5.56 18.51; H104 5.05 5.00 19.30; Hf106 6.25 7.28 18.88; Cl107 8.07 5.83 17.97; Cl108 4.23 8.61 19.12; Cl109 6.48 6.44 21.08; Cl110 7.68 9.22 19.11"}, "reactions": [{"sort": "exchange of its Cl with the face's O–H", "equation": "O–H* + HfCl₄ → O–HfCl₃* + HCl", "reacting_bonds": {"where_the_path's_search_began": "at an OH bonded to one Hf, with the proton of a neighbour, an OH bonded to one Hf", "bonds_to_form": ["H104–Cl109", "Hf106–O100"], "bonds_to_break": ["O103–H104"], "pairs_that_the_search_drew_together": ["H101–O103"], "bonds_free_to_break_or_stay": ["Hf106–Cl109", "O100–H101"]}, "outcome": "One saddle was found on the path. At the path's start a proton had already moved. Driven back in DFT, that crossed a saddle at about -2.46 eV in r²SCAN+rVV10, which isn't clearly above the rest of the path. DFT relaxed another start at this site to a minimum with the by-product still adsorbed, and that gives the products on the surface. No way to it was joined. The by-product was then taken away and the rest relaxed by DFT, with no saddle for its leaving searched for.", "values": [{"quantity": "barrier, from the bound molecule to the highest saddle", "eV": {"r²SCAN+rVV10": 1.2, "HSE06-D3(BJ)": 1.26, "optB88-vdW": 1.1, "rev-vdW-DF2": 1.05, "ωB97M-V": 1.41}, "agreement": "The slab's 5 methods with dispersion span 0.36 eV, or 30% of r²SCAN+rVV10's value."}, {"quantity": "energy of the highest saddle, from the reactants apart", "eV": {"r²SCAN+rVV10": -1.64, "HSE06-D3(BJ)": -1.77, "optB88-vdW": -1.49, "rev-vdW-DF2": -1.31, "ωB97M-V": -1.6}, "agreement": "The slab's 5 methods with dispersion agree on the sign, and span 0.46 eV, or 28% of r²SCAN+rVV10's value."}, {"quantity": "reaction energy with all the products on the surface, from the reactants apart", "eV": {"r²SCAN+rVV10": -1.92, "HSE06-D3(BJ)": -2.09, "optB88-vdW": -1.78, "rev-vdW-DF2": -1.6, "ωB97M-V": -1.99}, "agreement": "The slab's 5 methods with dispersion agree on the sign, and span 0.49 eV, or 26% of r²SCAN+rVV10's value."}, {"quantity": "reaction energy with the by-product in the gas, from the reactants apart", "eV": {"r²SCAN+rVV10": -1.53, "HSE06-D3(BJ)": -1.68, "optB88-vdW": -1.38, "rev-vdW-DF2": -1.23, "ωB97M-V": -1.65}, "agreement": "The slab's 5 methods with dispersion agree on the sign, and span 0.45 eV, or 29% of r²SCAN+rVV10's value."}, {"quantity": "desorption energy of the by-product, which includes the surface's relaxation afterwards, with no barrier searched for", "eV": {"r²SCAN+rVV10": 0.39, "HSE06-D3(BJ)": 0.42, "optB88-vdW": 0.41, "rev-vdW-DF2": 0.37, "ωB97M-V": 0.34}, "agreement": "The slab's 5 methods with dispersion agree on the sign, and span 0.08 eV, or 21% of r²SCAN+rVV10's value."}], "states": [{"state": "the path's start", "is": "a minimum", "energy_eV": -1.97, "lengths_Å": {"H104–Cl109": 2.26, "Hf106–O100": 1.91, "O103–H104": 0.98, "H101–O103": 0.98, "Hf106–Cl109": 2.47, "O100–H101": 3.55}, "bonded_neighbours_Å": {"O100": "Hf106 1.91, Hf71 2.01", "H101": "O103 0.98", "O103": "H101 0.98, H104 0.98, Hf55 2.24", "H104": "O103 0.98", "Hf106": "O100 1.91, Cl107 2.33, Cl109 2.47, Cl108 2.47, Cl110 2.48", "Cl109": "Hf106 2.47"}, "bader_charges_e": {"O100": -1.26, "H101": 0.63, "O103": -1.26, "H104": 0.64, "Hf106": 2.48, "Cl109": -0.7, "sum over the atoms from the gas": -0.24}, "gap_eV": {"r²SCAN+rVV10": 4.28, "HSE06-D3(BJ)": 5.39}, "dipole_e_Å": -0.37, "other_bonds_since_the_reactants": "Hf71–Cl110 formed"}, {"state": "the saddle", "is": "a saddle", "energy_eV": -1.64, "lengths_Å": {"H104–Cl109": 1.43, "Hf106–O100": 1.88, "O103–H104": 1.39, "H101–O103": 0.97, "Hf106–Cl109": 2.79, "O100–H101": 3.63}, "angles_deg": {"O103–H104–Cl109": 152, "Hf106–Cl109–H104": 63, "Cl109–Hf106–O100": 161, "H101–O100–Hf106": 46}, "imaginary_wavenumber_per_cm": 218, "bonded_neighbours_Å": {"O100": "Hf106 1.88, Hf71 2.04", "H101": "O103 0.97", "O103": "H101 0.97, Hf55 2.23, Hf106 2.35", "H104": "Cl109 1.43", "Hf106": "O100 1.88, O103 2.35, Cl107 2.34, Cl108 2.46, Cl110 2.46, Cl109 2.79", "Cl109": "H104 1.43, Hf106 2.79"}, "bader_charges_e": {"O100": -1.25, "H101": 0.59, "O103": -1.27, "H104": 0.47, "Hf106": 2.51, "Cl109": -0.53}, "gap_eV": {"r²SCAN+rVV10": 4.28, "HSE06-D3(BJ)": 5.35}, "dipole_e_Å": -0.3, "other_bonds_since_the_reactants": "Hf71–Cl110 formed"}, {"state": "the path's end", "is": "a minimum", "energy_eV": -1.74, "lengths_Å": {"H104–Cl109": 1.28, "Hf106–O100": 1.87, "O103–H104": 2.76, "H101–O103": 0.97, "Hf106–Cl109": 2.99, "O100–H101": 3.75}, "bonded_neighbours_Å": {"O100": "Hf106 1.87, Hf71 2.03", "H101": "O103 0.97", "O103": "H101 0.97, Hf106 2.16, Hf55 2.19", "H104": "Cl109 1.28", "Hf106": "O100 1.87, O103 2.16, Cl107 2.37, Cl110 2.46, Cl108 2.47, Cl109 2.99", "Cl109": "H104 1.28, Hf106 2.99"}, "bader_charges_e": {"O100": -1.25, "H101": 0.58, "O103": -1.29, "H104": 0.31, "Hf106": 2.53, "Cl109": -0.29}, "gap_eV": {"r²SCAN+rVV10": 4.3, "HSE06-D3(BJ)": 5.4}, "dipole_e_Å": 0.0, "other_bonds_since_the_reactants": "O103–Hf106 formed"}, {"state": "the leaving gas", "is": "a molecule of HCl", "lengths_Å": {"H104–Cl109": 1.28}, "bonded_neighbours_Å": {"H104": "Cl109 1.28", "Cl109": "H104 1.28"}, "bader_charges_e": {"H104": 0.29, "Cl109": -0.29}, "homo_lumo_gap_eV": {"r²SCAN+rVV10": 7.77, "HSE06-D3(BJ)": 8.29}}, {"state": "the products together on the surface", "bonded_neighbours_Å": {"O100": "H101 0.96, Hf106 2.12, Hf71 2.13", "H101": "O100 0.96", "O103": "Hf106 1.86, Hf55 2.04", "H104": "Cl109 1.30", "Hf106": "O103 1.86, O100 2.12, Cl110 2.39, Cl108 2.44, Cl107 2.45", "Cl109": "H104 1.30"}, "bader_charges_e": {"O100": -1.3, "H101": 0.6, "O103": -1.23, "H104": 0.35, "Hf106": 2.53, "Cl109": -0.37}, "gap_eV": {"r²SCAN+rVV10": 4.31, "HSE06-D3(BJ)": 5.4}, "dipole_e_Å": -0.37}, {"state": "the product without its by-product", "bonded_neighbours_Å": {"O100": "H101 0.96, Hf106 2.12, Hf71 2.13", "H101": "O100 0.96", "O103": "Hf106 1.86, Hf55 2.04", "Hf106": "O103 1.86, O100 2.12, Cl110 2.35, Cl108 2.45, Cl107 2.47"}, "bader_charges_e": {"O100": -1.3, "H101": 0.6, "O103": -1.24, "Hf106": 2.53}, "gap_eV": {"r²SCAN+rVV10": 4.31, "HSE06-D3(BJ)": 5.41}, "dipole_e_Å": -0.38}], "vibrations_at_its_top": {"method": "r²SCAN+rVV10, harmonic, with imaginary wavenumbers written as negative", "moving_atoms": "H2Cl4HfO2", "zero_point_energy_less_the_reactants_eV": -0.06, "wavenumbers_per_cm": [3672, 1428, 1203, 817, 797, 745, 652, 454, 412, 360, 323, 294, 275, 264, 228, 164, 134, 126, 115, 105, 90, 79, 69, 55, 47, 27, -210]}, "positions_Å": {"the saddle": "Hf55 4.17 4.64 16.71; Hf71 7.44 6.68 15.42; O100 6.59 7.72 16.96; H101 4.22 5.93 19.03; O103 4.96 5.44 18.64; H104 5.59 5.12 19.84; Hf106 6.60 7.12 18.74; Cl107 8.17 8.54 19.74; Cl108 4.56 8.33 19.37; Cl109 6.40 5.45 20.97; Cl110 8.04 5.28 17.95", "the product without its by-product": "Hf55 4.15 4.70 16.80; Hf71 7.48 6.63 15.39; O100 6.60 7.70 17.01; H101 6.01 8.43 16.78; O103 4.93 5.45 18.53; Hf106 6.22 6.75 18.87; Cl107 8.15 5.51 17.96; Cl108 4.84 8.76 19.11; Cl110 6.97 6.66 21.10"}}, {"sort": "scission of its Hf–Cl bond", "equation": "HfCl₄ → HfCl₃* + Cl*", "reacting_bonds": {"where_the_path's_search_began": "with the molecule's Hf brought to an OH bonded to one Hf, and its Cl to a Hf atom bonded to six O", "bonds_to_form": ["Hf106–O103", "Cl107–Hf71"], "bonds_to_break": ["Hf106–Cl107"]}, "outcome": "One saddle was found on the path.", "values": [{"quantity": "barrier, from the bound molecule to the highest saddle", "eV": {"r²SCAN+rVV10": 0.57, "HSE06-D3(BJ)": 0.66, "optB88-vdW": 0.59, "rev-vdW-DF2": 0.6, "ωB97M-V": 0.46}, "agreement": "The slab's 5 methods with dispersion span 0.20 eV, or 35% of r²SCAN+rVV10's value."}, {"quantity": "energy of the highest saddle, from the reactants apart", "eV": {"r²SCAN+rVV10": -2.27, "HSE06-D3(BJ)": -2.37, "optB88-vdW": -2.0, "rev-vdW-DF2": -1.76, "ωB97M-V": -2.55}, "agreement": "The slab's 5 methods with dispersion agree on the sign, and span 0.79 eV, or 35% of r²SCAN+rVV10's value."}, {"quantity": "reaction energy with all the products on the surface, from the reactants apart", "eV": {"r²SCAN+rVV10": -2.65, "HSE06-D3(BJ)": -2.81, "optB88-vdW": -2.37, "rev-vdW-DF2": -2.12, "ωB97M-V": -2.89}, "agreement": "The slab's 5 methods with dispersion agree on the sign, and span 0.77 eV, or 29% of r²SCAN+rVV10's value."}], "states": [{"state": "the saddle", "is": "a saddle", "energy_eV": -2.27, "lengths_Å": {"Hf106–O103": 2.09, "Cl107–Hf71": 2.53, "Hf106–Cl107": 3.06}, "angles_deg": {"Cl107–Hf106–O103": 73, "Hf106–Cl107–Hf71": 92}, "imaginary_wavenumber_per_cm": 54, "bonded_neighbours_Å": {"Hf71": "O56 2.04, O80 2.09, O61 2.12, O100 2.13, O70 2.31, O67 2.34, Cl107 2.53", "O103": "H104 0.96, Hf106 2.09, Hf55 2.19", "Hf106": "O103 2.09, O70 2.22, O72 2.54, Cl110 2.33, Cl108 2.39, Cl109 2.42, Cl107 3.06", "Cl107": "Hf71 2.53, Hf106 3.06"}, "bader_charges_e": {"Hf71": 2.72, "O103": -1.28, "Hf106": 2.56, "Cl107": -0.71, "sum over the atoms from the gas": -0.11}, "gap_eV": {"r²SCAN+rVV10": 4.25, "HSE06-D3(BJ)": 5.35}, "dipole_e_Å": -0.43, "other_bonds_since_the_reactants": "Hf55–O100, O70–Hf106 and O72–Hf106 formed"}, {"state": "the path's end", "is": "a minimum", "energy_eV": -2.65, "lengths_Å": {"Hf106–O103": 2.13, "Cl107–Hf71": 2.46, "Hf106–Cl107": 4.47}, "bonded_neighbours_Å": {"Hf71": "O56 2.04, O80 2.06, O67 2.10, O100 2.11, O61 2.20, Cl107 2.46", "O103": "H104 0.96, Hf106 2.13, Hf55 2.18", "Hf106": "O70 2.09, O103 2.13, O72 2.20, Cl110 2.35, Cl108 2.38, Cl109 2.51", "Cl107": "Hf71 2.46"}, "bader_charges_e": {"Hf71": 2.68, "O103": -1.28, "Hf106": 2.62, "Cl107": -0.7, "sum over the atoms from the gas": -0.12}, "gap_eV": {"r²SCAN+rVV10": 4.2, "HSE06-D3(BJ)": 5.32}, "dipole_e_Å": -0.48, "other_bonds_since_the_reactants": "Hf55–O100, O70–Hf106, O72–Hf106 and Hf73–Cl109 formed, and Hf55–O72 and O70–Hf71 parted"}]}], "rates": {"about": "Rates are by transition-state theory, from each named method's energies on r²SCAN+rVV10's structures, with a value for each temperature. The spread is the range of the methods' logarithms. rev-vdW-DF2 and optB88-vdW are close kin, so their agreement shows little. Gases are ideal, with their translation, rigid rotation, symmetry number and spin. Calculated vibrations are r²SCAN+rVV10's harmonic ones, of the whole molecule and of the surface's light atoms that it engages. A small imaginary one counts as real, and any under 50 cm⁻¹ is raised to that. Every site is taken to cover 0.2 nm², to match the calculated one, to ignore its neighbours and to trap each molecule that strikes it while it's empty. Desorption follows from that by detailed balance. “At once” marks a constant over kT/h, about 10¹³ s⁻¹, where this theory fails and no spread is given. A reaction's rate is how fast an unreacted site is converted for good, if that were its only reaction. A product can fall back until its by-product leaves, or until a further step uses it up, which is assumed to take a second. Only the time that a site spends unreacted is counted, so a rate can exceed that step's. The rate includes the wait for a molecule, so it can't exceed the collisions, and methods that all reach that limit may still differ on the barrier. Tunnelling, other conformers and a weakly bound molecule's free gliding are left out, so the spread isn't the whole error. These are single steps on an ideal face, and not rates of growth.", "celsius": [150, 250, 350, 450], "gas_pressure_Pa": 10, "log10_collisions_with_a_site_per_second": [4.2, 4.1, 4.1, 4.0], "the_whole_molecule": {"vibrations": "calculated", "entropy_of_adsorption_J_per_mol_K_at_250_C_and_1_bar": -185, "desorption": {"log10_prefactor_per_second_at_250_C": 17.6, "arrhenius_activation_energy_eV_at_250_C": {"r²SCAN+rVV10": 2.73, "rev-vdW-DF2": 2.25, "optB88-vdW": 2.48, "HSE06-D3(BJ)": 2.91, "ωB97M-V": 2.89}, "log10_rate_constant_per_second": {"r²SCAN+rVV10": [-15.0, -8.7, -4.5, -1.5], "rev-vdW-DF2": [-9.2, -4.1, -0.6, 1.8], "optB88-vdW": [-11.9, -6.3, -2.5, 0.3], "HSE06-D3(BJ)": [-17.2, -10.5, -6.0, -2.8], "ωB97M-V": [-16.9, -10.3, -5.9, -2.7], "spread": [8.0, 6.4, 5.4, 4.6]}}, "log10_share_of_sites_taken_if_it_did_not_react": {"r²SCAN+rVV10": [0.0, 0.0, 0.0, 0.0], "rev-vdW-DF2": [0.0, 0.0, 0.0, 0.0], "optB88-vdW": [0.0, 0.0, 0.0, 0.0], "HSE06-D3(BJ)": [0.0, 0.0, 0.0, 0.0], "ωB97M-V": [0.0, 0.0, 0.0, 0.0], "spread": [0.0, 0.0, 0.0, 0.0]}}, "reactions": [{"equation": "O–H* + HfCl₄ → O–HfCl₃* + HCl", "vibrations": "calculated", "over_its_transition_state_from_the_bound_molecule": {"log10_prefactor_per_second_at_250_C": 12.5, "arrhenius_activation_energy_eV_at_250_C": {"r²SCAN+rVV10": 1.09, "rev-vdW-DF2": 0.94, "optB88-vdW": 0.99, "HSE06-D3(BJ)": 1.15, "ωB97M-V": 1.3}, "log10_rate_constant_per_second": {"r²SCAN+rVV10": [-0.6, 1.9, 3.6, 4.8], "rev-vdW-DF2": [1.3, 3.4, 4.9, 5.9], "optB88-vdW": [0.7, 2.9, 4.4, 5.6], "HSE06-D3(BJ)": [-1.3, 1.4, 3.1, 4.4], "ωB97M-V": [-3.0, 0.0, 2.0, 3.4], "spread": [4.3, 3.4, 2.9, 2.5]}}, "log10_reverse_rate_constant_per_second": {"r²SCAN+rVV10": [8.7, 9.2, 9.6, 9.8], "rev-vdW-DF2": [8.5, 9.1, 9.5, 9.8], "optB88-vdW": [8.5, 9.0, 9.4, 9.7], "HSE06-D3(BJ)": [8.0, 8.7, 9.1, 9.5], "ωB97M-V": [7.3, 8.1, 8.7, 9.1], "spread": [1.4, 1.1, 0.9, 0.7]}, "desorption_of_its_by_product": {"log10_prefactor_per_second_at_250_C": 14.7, "arrhenius_activation_energy_eV_at_250_C": {"r²SCAN+rVV10": 0.31, "rev-vdW-DF2": 0.29, "optB88-vdW": 0.33, "HSE06-D3(BJ)": 0.34, "ωB97M-V": 0.26}, "log10_rate_constant_per_second": {"r²SCAN+rVV10": [11.0, 11.7, 12.2, 12.5], "rev-vdW-DF2": [11.2, 11.9, 12.3, 12.6], "optB88-vdW": [10.8, 11.5, 12.0, 12.4], "HSE06-D3(BJ)": [10.7, 11.4, 12.0, 12.3], "ωB97M-V": [11.5, 12.2, 12.5, 12.8], "spread": [0.8, 0.8, 0.5, 0.5]}}, "log10_chance_that_a_colliding_molecule_reacts_before_it_leaves": {"r²SCAN+rVV10": [0.0, 0.0, 0.0, 0.0], "rev-vdW-DF2": [0.0, 0.0, 0.0, 0.0], "optB88-vdW": [0.0, 0.0, 0.0, 0.0], "HSE06-D3(BJ)": [0.0, 0.0, 0.0, 0.0], "ωB97M-V": [0.0, 0.0, 0.0, 0.0], "spread": [0.0, 0.0, 0.0, 0.0]}, "log10_rate_per_site_per_second_if_it_were_the_only_reaction": {"r²SCAN+rVV10": [-0.6, 1.9, 3.5, 4.0], "rev-vdW-DF2": [1.3, 3.3, 4.0, 4.0], "optB88-vdW": [0.7, 2.9, 3.9, 4.0], "HSE06-D3(BJ)": [-1.3, 1.3, 3.1, 3.9], "ωB97M-V": [-3.0, 0.0, 2.0, 3.3], "spread": [4.3, 3.3, 2.0, 0.7]}}, {"equation": "HfCl₄ → HfCl₃* + Cl*", "note": "By r²SCAN+rVV10 at 150 °C its product mostly falls back, so its rate rests on the assumed further step, and would be higher if that is quicker.", "vibrations": "calculated", "over_its_transition_state_from_the_bound_molecule": {"log10_prefactor_per_second_at_250_C": 12.1, "log10_rate_constant_per_second": {"r²SCAN+rVV10": [4.8, 6.2, 7.1, 7.8], "rev-vdW-DF2": [4.5, 5.9, 6.9, 7.6], "optB88-vdW": [4.6, 6.0, 7.0, 7.7], "HSE06-D3(BJ)": [3.8, 5.4, 6.4, 7.2], "ωB97M-V": [6.1, 7.3, 8.0, 8.6], "spread": [2.3, 1.9, 1.6, 1.4]}}, "log10_rate_per_site_per_second_if_it_were_the_only_reaction": {"r²SCAN+rVV10": [-2.4, -1.9, -1.6, -1.3], "rev-vdW-DF2": [-3.0, -2.4, -2.0, -1.7], "optB88-vdW": [-2.7, -2.2, -1.8, -1.5], "HSE06-D3(BJ)": [-2.7, -2.1, -1.7, -1.5], "ωB97M-V": [-1.5, -1.1, -0.9, -0.8], "spread": [1.5, 1.3, 1.1, 0.9]}}]}, "run_times": ["placing of the adsorbate's starts, by geometry alone: 2 s on 4 vCPUs (AMD EPYC).", "relaxations with a learned potential, and not DFT, 2 runs (110 atoms): 2 to 42 s each on one shared H100.", "anneals by molecular dynamics, and relaxations with a learned potential, and not DFT, 3 runs (108 to 110 atoms): 34 to 62 s each on one shared H100.", "search for poses with the learned potential PET-MAD-S 1.6.0 and D3 (110 atoms): 1,220 s on 16 vCPUs (AMD EPYC).", "r²SCAN+rVV10 relaxation, with the learned potential PET-MAD choosing the steps, 14 runs (105 to 110 atoms): 46 to 180 s each on 16 vCPUs (AMD EPYC, Intel Xeon).", "r²SCAN+rVV10 single point, with a search for lower electronic states, 15 runs (105 to 110 atoms): 84 to 256 s each on 16 vCPUs (AMD EPYC, Intel Xeon).", "r²SCAN+rVV10 relaxation of a molecule in the DFT code, with the learned potential PET-MAD choosing the steps, 2 runs (2 to 5 atoms): 15 to 19 s each on 8 vCPUs (AMD EPYC).", "r²SCAN+rVV10 single point of a molecule in the DFT code, with a search for lower electronic states, 2 runs (2 to 5 atoms): 13 to 35 s each on 8 vCPUs (AMD EPYC).", "search for the step's paths with the learned potential PET-MAD and D3(BJ), 2 runs (110 atoms): 3,562 to 4,416 s each on 16 vCPUs (AMD EPYC).", "first guesses at the step's saddles with the learned potential PET-MAD and D3(BJ), 2 runs (110 atoms): 277 to 410 s each on 16 vCPUs (AMD EPYC, Intel Xeon).", "searches for saddles and their ends with a learned potential, and not DFT, 6 runs (110 atoms): 21 to 208 s each on one shared H100.", "turning groups about their bonds, with no energies, 2 runs: 1 s each on 4 vCPUs (AMD EPYC).", "checks of the proposed structures with the learned potential PET-MAD and D3(BJ), 2 runs (110 atoms): 338 to 454 s each on 8 vCPUs (AMD EPYC).", "r²SCAN+rVV10 search for saddles and their ends in the DFT code, with the learned potential PET-MAD choosing the steps, 4 runs (110 atoms): 1,061 to 2,469 s each on 16 vCPUs (AMD EPYC).", "rev-vdW-DF2 single point of a molecule in the DFT code, with a search for lower electronic states, 2 runs (2 to 5 atoms): 11 to 25 s each on 8 vCPUs (AMD EPYC).", "optB88-vdW single point of a molecule in the DFT code, with a search for lower electronic states, 2 runs (2 to 5 atoms): 11 to 25 s each on 8 vCPUs (AMD EPYC).", "HSE06-D3(BJ) single point of a molecule in the DFT code, with a search for lower electronic states, 2 runs (2 to 5 atoms): 10 to 31 s each on 8 vCPUs (AMD EPYC).", "ωB97M-V single point of a molecule in the DFT code, with a search for lower electronic states, 2 runs (2 to 5 atoms): 31 to 54 s each on 8 vCPUs (AMD EPYC).", "rev-vdW-DF2 single point, with a search for lower electronic states, 4 runs (105 to 110 atoms): 45 to 73 s each on 16 vCPUs (AMD EPYC, Intel Xeon).", "optB88-vdW single point, with a search for lower electronic states, 4 runs (105 to 110 atoms): 50 to 93 s each on 16 vCPUs (AMD EPYC).", "HSE06-D3(BJ) single point, with a search for lower electronic states, 2 runs (105 to 110 atoms): 22 to 24 s each on one H200.", "ωB97M-V single point, with a search for lower electronic states, 2 runs (105 to 110 atoms): 43 to 53 s each on one H200.", "rev-vdW-DF2 single points on 3 structures in the DFT code, with a search for lower electronic states (110 atoms): 150 s on 16 vCPUs (AMD EPYC).", "optB88-vdW single points on 3 structures in the DFT code, with a search for lower electronic states (110 atoms): 145 s on 16 vCPUs (AMD EPYC).", "HSE06-D3(BJ) single points on 3 structures in the DFT code, with a search for lower electronic states (110 atoms): 55 s on one H200.", "ωB97M-V single points on 3 structures in the DFT code, with a search for lower electronic states (110 atoms): 157 s on one H200.", "rev-vdW-DF2 single points on 4 structures in the DFT code, with a search for lower electronic states (110 atoms): 208 s on 16 vCPUs (AMD EPYC).", "optB88-vdW single points on 4 structures in the DFT code, with a search for lower electronic states (110 atoms): 231 s on 16 vCPUs (AMD EPYC).", "HSE06-D3(BJ) single points on 4 structures in the DFT code, with a search for lower electronic states (110 atoms): 70 s on one H200.", "ωB97M-V single points on 4 structures in the DFT code, with a search for lower electronic states (110 atoms): 225 s on one H200.", "r²SCAN+rVV10 force constants by finite differences in the DFT code, 10 runs (105 to 110 atoms): 387 to 2,554 s each on 16 vCPUs (AMD EPYC, Intel Xeon).", "r²SCAN+rVV10 force constants by finite differences in the DFT code, 2 runs (2 to 5 atoms): 127 to 188 s each on 8 vCPUs (AMD EPYC, Intel Xeon).", "HSE06-D3(BJ) single point, with a search for lower electronic states, 2 runs (108 to 110 atoms): 612 to 716 s each on 16 vCPUs (AMD EPYC, Intel Xeon).", "ωB97M-V single point, with a search for lower electronic states, 2 runs (108 to 110 atoms): 1,897 to 2,267 s each on 16 vCPUs (AMD EPYC)."]}